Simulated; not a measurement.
{"formula": "GaAlTe3", "space_group": "Cc", "property": "point defect", "of": {"defect": "Te vacancy", "site": ["Te", "4a", 0.3994, 0.083, 0.6456]}, "method": {"name": "HSE06 supercell at one k-point, with the atoms held where r²SCAN+rVV10 left them after a search in PBEsol, and corrected for its size", "program": "VASP 6.6.1, with our DFT code for the band gap and the permittivities, and pydefect 0.10.1 for the correction", "known_error": "Seven anion vacancies' levels were 0.5 eV from measured ones on average."}, "notes": ["Charges from +2 to −2 were calculated, in a supercell of 50 atoms whose images lie 11.7 Å apart. There, at one mean-value k-point, away from Γ, VASP relaxed 15 defect structures with PBEsol, and then, with r²SCAN+rVV10, the best at each charge that the defect held. A relaxation stops, often at its first step in the second functional, once it is predicted to gain under 4 meV more in the first or 8 meV in the second, and that gain is counted. One that runs out of steps may have up to 50 meV left. The size correction (after Kumagai and Oba) uses a static permittivity of 10.7 to 13.4 by axis. Of three sites it is on the one that is lowest at a charge of +2, by 0.39 and 0.61 eV in PBEsol. Its other charges were started only there, and on another site its levels may differ.", "The remaining notes are on the crystal's structure and ground state.", "Without spin–orbit coupling, a narrow gap in r²SCAN+rVV10 of a compound of Sb, Te, Hg or Tl can be too wide as well as too narrow.", "With spin–orbit coupling a gap in r²SCAN+rVV10 is usually too narrow, so it needn't be nearer the real one than the gap without."], "caution": "Some of these results are doubtful; see the notes after them.", "values": {"host_band_gap_eV": 1.4, "stable_charges": [0], "further_charges_may_be_stable": true, "transition_levels": []}, "structure": {"cell": {"a": 7.243, "b": 12.686, "c": 7.218, "beta": 108.55}, "sites": [["Ga", "4a", 0, 0.2505, 0], ["Al", "4a", 0.0284, 0.0866, 0.5042], ["Te", "4a", 0.3623, 0.4225, 0.6183], ["Te", "4a", 0.3894, 0.2375, 0.1119], ["Te", "4a", 0.3994, 0.083, 0.6456]], "relaxed_in": "r²SCAN+rVV10", "starting_structure": "a calculated one, made by putting other elements into a structure from the Materials Project or the Crystallography Open Database and relaxing it with the learned potential PET-OMat"}, "ground_state": {"method": "r²SCAN+rVV10", "program": "our DFT code", "energy_above_hull_meV_per_atom": 2, "magnetic_order": "none"}, "notes_on_the_results": {"notes": ["VASP then ran HSE06 on four of the defect's structures and on the perfect cell, with the atoms held. Those are the states that were stable in r²SCAN or might become so, and the hybrid hasn't tested any other charge. The valence-band top is the perfect cell's highest level, moved by r²SCAN's step from its k-point to the true top, and the gap of 1.4 eV is HSE06's by our DFT code. These values leave out spin–orbit coupling, which narrows the ground state's gap by 0.15 eV.", "The defect seems to be neutral at every Fermi level, with no level found in the gap. No positive state was found to be stable in the gap (though the crossing (+2/0) lies only 0.09 eV inside the valence band). No negative state was found to be stable in the gap (though the crossing (0/−1) lies only 0.06 eV inside the conduction band).", "Counting from the valence-band top, the study from r²SCAN+rVV10's energies, in the same gap, has (0/−1) at 1.36 eV.", "At a charge of 0, its nearest Al (at first 2.55 Å away) moves about 0.4 Å inwards, and its nearest Ga (at first 2.57 Å away) moves about 0.55 Å inwards.", "The study in r²SCAN has these doubts, which the hybrid hasn't tested. A separate search, for the crystal's doping limits, found this defect lower, with a formation energy at the valence-band top of 3.98 eV at a charge of −2, though perhaps on another site. So a stable charge or a level may be missing or wrong here."]}, "run_times": {"this_property": ["Our DFT code, r²SCAN single point, 2 runs (10 atoms): 13 s (36 k-points) and 28 s (5×5×5 k-mesh) on 4 vCPUs.", "Our DFT code, r²SCAN single point with band energies (10 atoms, 36 k-points, bands at 79 k-points): 13 s on 16 vCPUs (AMD EPYC).", "Our DFT code, r²SCAN single point with band energies, 3 runs (10 atoms, 36 k-points): from 18 s (bands at 10 k-points) to 29 s (bands at 45 k-points) on 4 vCPUs (AMD EPYC), summing to 69 s.", "Our DFT code, HSE06 single point with band energies (10 atoms, 60 k-points, bands at 4 k-points): 3.8 min on 16 vCPUs (Intel Xeon).", "Our DFT code, r²SCAN single point with band energies (10 atoms, 4×4×4 k-mesh, bands at 4 k-points): 19 s on 4 vCPUs (Intel Xeon).", "Our DFT code, r²SCAN DFPT Γ-point phonons, permittivity and Born charges with their ground state (10 atoms, 80 k-points, 7×7×7 k-mesh for the density and further k-points of its own for the field's response): 6.0 min on 16 vCPUs (Intel Xeon).", "pydefect, finite-size charge corrections, 19 runs: 2 to 3 s each on 4 vCPUs, summing to 41 s.", "Its runs, timed or not, include those on the perfect crystal, and the semilocal search for the defect's structures."]}}